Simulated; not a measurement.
{"formula": "Pt2RhGe", "space_group": "Fmmm", "property": "relaxed structure and formation energy", "method": {"name": "r²SCAN", "program": "our DFT code", "known_error": "On alloys and other crystals with few anions or none in our tests, it missed measured formation enthalpies by 0.05 eV per atom and volumes by 1.5% on average. Its competing phases and elements may have used one too. Put on one zero, their energies agreed within 0.13 meV per atom in nine of ten, but about one magnetic run in fifty ended in another state."}, "notes": ["A learned potential took the relaxation's first steps, and DFT finished it. No distortion of lower symmetry was looked for, except any that an order of spins or orbitals brings, so the crystal may be unstable against one.", "The values with spin–orbit coupling rest on a further run, with no atom moved. All the others leave it out. In our tests on six compounds, our DFT code and VASP differed by 0.01 eV per atom on average in the coupling's effect on the formation energy.", "The hull is built from a list of measured and predicted phases of these elements, in the same method. Most of those were relaxed by a learned potential and then loosely by DFT, which in a few left the potential's cell as it was.", "In our tests the cohesive energies of 22 transition metals missed by 0.4 eV per atom on average, and a compound carries its elements' errors in proportion.", "The states at the Fermi level are averaged over about 0.1 eV.", "A label such as Pt1 counts that element's sites, in the structure's order.", "The formation energy is relative to fcc Pt, fcc Rh and diamond Ge.", "Our list of phases has no other structure of this formula, so none was compared.", "This is the lowest state found from seven collinear starts."], "values": {"formation_energy_eV_per_atom": -0.344, "energy_above_hull_meV_per_atom": 36, "cohesive_energy_eV_per_atom": 5.51, "band_gap_eV": 0.0, "states_at_fermi_level_per_eV_per_atom": 0.86, "unenhanced_sommerfeld_coefficient_mJ_per_K2_per_mol_of_atoms": 2.03, "density_g_per_cm3": 15.9, "volume_Å3_per_atom": 14.77, "magnetic_order": "none", "formation_energy_with_spin_orbit_eV_per_atom": -0.324, "band_gap_with_spin_orbit_eV": 0.0, "states_at_fermi_level_with_spin_orbit_per_eV_per_atom": 0.8, "dimensions_of_bonding": 3, "is_polar": false, "nearest_neighbours_Å": {"Rh–Ge": 2.44, "Pt–Ge": 2.49}, "neighbours": {"Pt1": "4 Ge at 2.73 Å, 4 Pt at 2.79 Å and 4 Rh at 2.83 Å [distorted cuboctahedron]", "Pt2": "2 Ge at 2.49 Å (106° apart), 5 Pt (4 at 2.79 and 1 at 3.01 Å) and 4 Rh (2 at 2.80 and 2 at 2.81 Å)", "Rh": "4 Ge (2 at 2.44 and 2 at 3.10 Å, the nearest two 109° apart), 8 Pt (2 at 2.80, 2 at 2.81 and 4 at 2.83 Å) and 1 Rh at 2.85 Å", "Ge": "4 Rh (2 at 2.44 and 2 at 3.10 Å) and 6 Pt (2 at 2.49 and 4 at 2.73 Å)"}, "shortest_distances_of_other_pairs_Å": {"Ge–Ge": 3.8}, "lowest_mixture_of_other_formulas": [{"formula": "RhPtGe", "space_group": "F-43m", "share_of_atoms": 0.75, "formation_energy_eV_per_atom": -0.507, "structure_is_from": "OQMD"}, {"formula": "Pt", "share_of_atoms": 0.25}], "energy_above_that_mixture_meV_per_atom": 36}, "structure": {"cell": {"a": 7.594, "b": 7.831, "c": 7.947}, "sites": [["Pt", "8f", 0.25, 0.25, 0.25], ["Pt", "8h", 0, 0.192, 0], ["Rh", "8g", 0.3126, 0, 0], ["Ge", "8i", 0, 0, 0.2502]], "relaxed_in": "r²SCAN", "before_relaxation": {"source": "a calculated one, made by putting other elements into a structure from the Materials Project or the Crystallography Open Database and relaxing it with the learned potential PET-OMat", "space_group": "Fmmm", "cell": {"a": 7.598, "b": 7.879, "c": 8.085}, "sites": [["Pt", "8f", 0.25, 0.25, 0.25], ["Pt", "8h", 0, 0.1937, 0], ["Rh", "8g", 0.3101, 0, 0], ["Ge", "8i", 0, 0, 0.2512]]}}, "notes_on_the_results": {"notes": ["The relaxed crystal is itself among the listed phases, one from OQMD."]}, "run_times": {"relaxation_and_ground_state": ["Our DFT code, r²SCAN single point, 13 runs (8 atoms): from 12 s (7×7×7 k-mesh, light settings) to 30 s (9×9×9 k-mesh) on 4 vCPUs (AMD EPYC), summing to 4.5 min.", "Our DFT code, r²SCAN single point, 8 runs (spin-polarised): from 13 s (16 atoms, 150 k-points, light settings) to 19 s (8 atoms, 9×9×9 k-mesh) on 16 vCPUs (AMD EPYC), summing to 2.1 min.", "Our DFT code, r²SCAN relaxation (8 atoms, 7×7×7 k-mesh, 6 steps): 13 s on 16 vCPUs (AMD EPYC).", "Our DFT code, r²SCAN single point with band energies (8 atoms, 7×7×7 k-mesh, bands at 280 k-points): 10 s on 16 vCPUs (AMD EPYC).", "Our DFT code, r²SCAN single point with density of states (8 atoms, 6×6×6 k-mesh, 12×12×12 k-mesh for the density of states): 12 s on 16 vCPUs (AMD EPYC).", "Our DFT code, r²SCAN+SOC single point with density of states (8 atoms, 6×6×6 k-mesh, 12×12×12 k-mesh for the density of states): 28 s on 16 vCPUs (AMD EPYC).", "Together these used 69 vCPU-minutes."]}}